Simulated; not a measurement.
{"formula": "BiSbTe3", "space_group": "P2/m", "property": "a dopant's or impurity's charge states, levels and formation energy", "of": {"defect": "interstitial H"}, "series": ["Guests between the atoms in BiSbTe3 (P2/m)", "H between the atoms in different crystals"], "results": {"r²SCAN+rVV10": {"method": {"name": "r²SCAN+rVV10 supercell at one k-point, searched from several starting structures in PBEsol, corrected for its size, and set against HSE06's band edges, with the energies of the states that are stable or nearly so from a larger supercell of 100 atoms at four k-points", "program": "VASP 6.6.1 for the supercells and the alignment of the band edges, and our DFT code for the host's permittivities, gap in HSE06 and competing phases, with our own scripts for the search, the relaxations and the size correction", "known_error": "As it's run here, 10 levels of interstitial hydrogen were 0.07 eV from measured ones on average, or 25% of their mean depth, and mostly too deep. For impurities of all sorts it missed our pass mark in Ge, since it lacked over a fifth of the levels and it often mistook the change from one guest to another: 29 levels were 24% of the gap off on average, and mostly too high. The tests of the method as it's run here weren't blind: the calculation, and our rules for which values count, were refined after results on those cases had been seen, though nothing was fitted to them. With earlier builds and no larger supercell, a blind test passed our mark on hydrogen in eight semiconductors, whose depths were 0.07 eV from measured ones on average (17% of the mean depth). Formation energies were checked only for 8 interstitial 3d metals in Si, and were 0.43 eV (16%) from measured ones on average, and mostly too low.", "formation_energies": "They are VASP's, all shifted by under 0.01 eV, which is our DFT code's difference from it on single points at a charge of +1, each with its own elements. That is because VASP's PAW files here are lighter."}, "values": {"host_band_gap_in_HSE06_eV": 0.6, "stable_charges": [1, -1], "further_charges_may_be_stable": true, "transition_levels": [{"charges": "+1/-1", "above_valence_band_eV": 0.52, "below_conduction_band_eV": 0.08}], "formation_energy_with_fermi_level_at_valence_band_top_eV": {"+1": 1.29, "-1": 2.33}, "formation_energy_with_fermi_level_in_mid_gap_eV": 1.59, "growth_for_these_energies": {"favours_the_defect": "most", "chemical_potentials_from_elements_at_0_K_eV": {"H": -0.71}, "in_equilibrium_with": ["H₂ gas at 1000 K and 1 bar"]}}, "bader_charges": {"method": "Bader's partition of r²SCAN+rVV10's density in our DFT code, on VASP's structures and spins, in units of e. They are usually much smaller than formal charges.", "by_the_cell's_charge": {"+1": {"guest": -0.08, "nearest_neighbours": [{"element": "Te", "count": 2, "mean_charge": -0.27, "in_the_perfect_crystal": -0.41}]}, "−1": {"guest": -0.31, "nearest_neighbours": [{"element": "Sb", "count": 1, "mean_charge": 0.67, "in_the_perfect_crystal": 0.6}, {"element": "Te", "count": 1, "mean_charge": -0.42, "in_the_perfect_crystal": -0.56}]}}}, "second_code": {"method": "Our DFT code repeated the stable states in r²SCAN+rVV10 as single points on VASP's structures and spins, with its own PAW files and its own energies of the elements. It then searched each for a lower electronic state, with the spin free and the atoms held. The structures, the band edges, any change in a larger supercell and any hydrogen-like estimate are taken from the first calculation, so those aren't checked.", "levels_above_valence_band": {"(+1/−1)": {"VASP_eV": 0.52, "dft_eV": 0.52, "difference_as_percent_of_the_gap": -0.3}}, "formation_energy_from_the_elements_in_mid_gap": {"VASP_eV": 0.88, "dft_eV": 0.88, "difference_as_percent": 0.0}, "search_by_charge": {"+1": "It found no state more than 0.05 eV lower.", "−1": "It found no state more than 0.05 eV lower."}}}, "HSE06": {"method": {"name": "HSE06 supercell at one k-point, with the atoms relaxed from where r²SCAN+rVV10 left them after a search in PBEsol, and corrected for its size, with r²SCAN+rVV10's changes of energy in a larger supercell of 100 atoms at four k-points", "program": "Our DFT code, after the semilocal runs in VASP 6.6.1, with our own scripts for the search, the relaxations and the size correction", "known_error": "As it's run here, 10 levels of interstitial hydrogen were 0.06 eV from measured ones on average, or 23% of their mean depth. For impurities of all sorts it missed our pass mark in Ge, since it lacked over a fifth of the levels and it often mistook the change from one guest to another: 30 levels were 24% of the gap off on average, and mostly too high. The tests of the method as it's run here weren't blind: the calculation, and our rules for which values count, were refined after results on those cases had been seen, though nothing was fitted to them. With an earlier build of VASP, no larger supercell and the atoms held, a blind test passed our mark on hydrogen in eight semiconductors, whose depths were 0.09 eV from measured ones on average (20% of the mean depth)."}, "values": {"host_band_gap_eV": 0.63, "stable_charges": [1, -1], "transition_levels": [{"charges": "+1/-1", "above_valence_band_eV": 0.52, "below_conduction_band_eV": 0.11}]}}, "DD-RSH-CAM": {"method": {"name": "DD-RSH-CAM supercell at one k-point, with the atoms relaxed from where r²SCAN+rVV10 left them after a search in PBEsol, and corrected for its size, with r²SCAN+rVV10's changes of energy in a larger supercell of 100 atoms at four k-points", "program": "Our DFT code, after the semilocal runs in VASP 6.6.1, with our own scripts for the search, the relaxations and the size correction", "known_error": "As it's run here, 10 levels of interstitial hydrogen were 0.18 eV from measured ones on average, or 67% of their mean depth, and mostly too deep. We count that as a miss. For impurities of all sorts it missed our pass mark in Ge, since it lacked over a fifth of the levels and it often mistook the change from one guest to another: 30 levels were 23% of the gap off on average, and mostly too high. The tests of the method as it's run here weren't blind: the calculation, and our rules for which values count, were refined after results on those cases had been seen, though nothing was fitted to them. With an earlier build of VASP, no larger supercell and the atoms held, a blind test passed our mark on hydrogen in eight semiconductors, whose depths were 0.13 eV from measured ones on average (29% of the mean depth)."}, "values": {"host_band_gap_eV": 0.47, "stable_charges": [1, -1], "further_charges_may_be_stable": true, "transition_levels": [{"charges": "+1/-1", "above_valence_band_eV": 0.42, "below_conduction_band_eV": 0.05}]}}}, "agreement": "The functionals r²SCAN+rVV10, HSE06 and DD-RSH-CAM agree that this defect can turn positive (a donor level) or negative (an acceptor level), and that it is stable at a charge of +1 and −1. A level counts here however deep it is, and needn't dope the crystal. Further charges may be stable in r²SCAN+rVV10 and DD-RSH-CAM. The one level that can be compared is (+1/−1): r²SCAN+rVV10, HSE06 and DD-RSH-CAM put it 87%, 83% and 89% of the way up their gaps, and differ by 6% of the gap. These results aren't independent: the hybrids start from r²SCAN+rVV10's structures and spins, or from each other's, and try no other charge, and r²SCAN+rVV10 takes HSE06's band edges.", "formation_energy_from_the_elements_in_mid_gap": {"about": "The guest comes from its element at 0 K, and any atom that it replaces returns to its own, so no compound limits their chemical potentials. The Fermi level is in the middle of HSE06's gap, and each method has its own lowest charge there. The elements have r²SCAN's structures and magnetic orders in each method, but for weak moments and moves worth under 0.05 eV, and any change that r²SCAN found in a larger supercell is added in each. Unless it's noted otherwise, the r²SCAN and rev-vdW-DF2 values are VASP's, shifted by our DFT code's difference from it on single points in r²SCAN. The HSE06 value comes from the same code and supercells as its levels, with no dispersion forces. The rev-vdW-DF2 value comes from single points in VASP on r²SCAN's structures and spins, at each charge within 0.5 eV of the lowest in r²SCAN. HSE06's and rev-vdW-DF2's formation energies haven't been checked against measurements.", "r²SCAN+rVV10": {"program": "VASP, shifted towards our DFT code", "charge": 1, "energy_eV": 0.88}, "HSE06": {"program": "our DFT code", "charge": 1, "energy_eV": 0.91, "by_charge_with_fermi_level_at_valence_band_top_eV": {"+1": 0.59, "−1": 1.64}}, "rev-vdW-DF2": {"program": "VASP, shifted towards our DFT code", "charge": 1, "energy_eV": 0.9}, "agreement": {"on_the_sign": "they agree", "spread_eV": 0.03, "spread_as_percent_of_the_mean_size": 3}}, "explaining_quantities": {"about": "These are for the first supercell, and the charges that came out stable, except those whose energy is only an estimate. Each functional relaxes from the last one's structure, and stops once it's predicted to gain under 8 meV more (16 in r²SCAN, after its first step), so distances may be a few hundredths of an Å off its own minimum, or still the last one's. One k-point can split bonds that should be equal, by as much as 6% for a soft centre in a narrow gap, and so a splitting of that size doesn't show a real distortion. A guest's move off its site may be false too. Orbitals are Kohn–Sham ones at the supercell's one k-point, which misses the band edges, and count from that functional's own valence-band top with no correction for the cell's charge, so they aren't transition levels. The nearest atoms needn't all be bonded.", "host_band_edges_on_r²SCAN+rVV10's_structure_with_the_mean_potentials_aligned": {"r²SCAN+rVV10": {"valence_band_top_eV": 0.0, "conduction_band_bottom_eV": 0.44}, "HSE06": {"valence_band_top_eV": -0.16, "conduction_band_bottom_eV": 0.44}}, "host_static_permittivity_in_r²SCAN_principal_values": [27.1, 157.0, 159.9], "r²SCAN+rVV10": {"moments_and_shares": "within VASP's atomic spheres", "by_charge": {"+1": {"no_atom_moved_in_this_functional": true, "nearest_atoms_Å": {"Te": [1.92, 1.99, 3.69, 3.71]}, "largest_move_of_a_host_atom_Å": 0.23, "the_cell's_moment_μB": 0, "highest_filled_orbital": {"eV": -0.25, "percent_on_the_guest": 0}, "lowest_empty_orbital": {"eV": 0.6, "percent_on_the_guest": 2}}, "-1": {"nearest_atoms_Å": {"Sb": [1.78], "Te": [2.1, 3.36, 3.39]}, "largest_move_of_a_host_atom_Å": 0.56, "the_cell's_moment_μB": 0, "highest_filled_orbital": {"eV": -0.05, "percent_on_the_guest": 3}, "lowest_empty_orbital": {"eV": 0.65, "percent_on_the_guest": 0}}}}, "HSE06": {"moments_and_shares": "Hirshfeld's and Voronoi's, in our DFT code", "by_charge": {"+1": {"nearest_atoms_Å": {"Te": [1.83, 2.06, 3.72, 3.73]}, "largest_move_of_a_host_atom_Å": 0.25, "the_cell's_moment_μB": 0, "highest_filled_orbital": {"eV": -0.23, "percent_on_the_guest": 1}, "lowest_empty_orbital": {"eV": 0.92, "percent_on_the_guest": 1}}, "-1": {"nearest_atoms_Å": {"Sb": [1.73], "Te": [2.16, 3.35, 3.36]}, "largest_move_of_a_host_atom_Å": 0.62, "the_cell's_moment_μB": 0, "highest_filled_orbital": {"eV": -0.1, "percent_on_the_guest": 4}, "lowest_empty_orbital": {"eV": 0.94, "percent_on_the_guest": 1}}}}, "DD-RSH-CAM": {"moments_and_shares": "Hirshfeld's and Voronoi's, in our DFT code", "by_charge": {"+1": {"nearest_atoms_Å": {"Te": [1.89, 2.01, 3.71, 3.72]}, "largest_move_of_a_host_atom_Å": 0.25, "the_cell's_moment_μB": 0, "highest_filled_orbital": {"eV": -0.25, "percent_on_the_guest": 1}, "lowest_empty_orbital": {"eV": 0.72, "percent_on_the_guest": 1}}, "-1": {"nearest_atoms_Å": {"Sb": [1.74], "Te": [2.15, 3.35, 3.38]}, "largest_move_of_a_host_atom_Å": 0.59, "the_cell's_moment_μB": 0, "highest_filled_orbital": {"eV": -0.1, "percent_on_the_guest": 4}, "lowest_empty_orbital": {"eV": 0.75, "percent_on_the_guest": 1}}}}}, "structure": {"host": {"relaxed_in": "r²SCAN+rVV10", "relaxed_by": "our DFT code", "cell": {"a": 7.526, "b": 4.339, "c": 10.692, "beta": 103.61}, "sites": [["Bi", "2m", 0.3967, 0, 0.1951], ["Sb", "2n", 0.1013, 0.5, 0.8084], ["Te", "1a", 0, 0, 0], ["Te", "1e", 0.5, 0.5, 0], ["Te", "2m", 0.2064, 0, 0.646], ["Te", "2n", 0.2771, 0.5, 0.3604]], "starting_structure": "an ordered model of a disordered alloy, made by putting other elements into a structure from the Materials Project or the Crystallography Open Database and relaxing it with the learned potential PET-OMat"}, "defect_in_r²SCAN+rVV10": {"supercell_vectors_Å": [[-7.526, 8.678, 0.004], [5.016, 4.339, 10.388], [2.51, 8.678, -10.393]], "the_16_nearest_atoms_from_the_guest_by_charge_Å": {"+1": [["Te", -1.3, 0.0, -1.41], ["Te", 1.33, -0.03, 1.48], ["Te", 2.62, 2.14, -1.48], ["Te", -2.61, 2.15, 1.54], ["Te", -2.61, -2.16, 1.54], ["Te", 2.62, -2.2, -1.48], ["Bi", 0.04, 2.18, -3.13], ["Bi", 0.01, -2.19, -3.13], ["Bi", 0.01, 2.14, 3.19], ["Bi", -0.03, -2.2, 3.2], ["Te", -1.26, 4.32, -1.39], ["Te", 1.31, 4.3, 1.45], ["Te", -1.31, -4.33, -1.39], ["Te", 1.27, -4.36, 1.44], ["Sb", 3.79, -0.01, -3.18], ["Sb", -3.79, -0.03, 3.23]], "-1": [["Sb", -0.65, -1.14, 1.21], ["Te", 0.9, 1.38, -1.31], ["Te", -1.71, 1.16, 2.65], ["Te", -3.05, -1.14, -0.93], ["Te", 0.67, -3.18, -1.0], ["Te", 1.96, -0.98, 2.65], ["Sb", -0.5, 3.32, 0.9], ["Bi", 3.24, 1.14, 0.87], ["Bi", -1.82, 1.05, -3.0], ["Sb", 1.94, -1.08, -3.03], ["Bi", -4.33, 1.09, 0.98], ["Te", -3.04, 3.28, -1.02], ["Bi", 3.17, -3.23, 0.97], ["Te", 1.94, 3.25, 2.67], ["Te", 4.47, -1.1, -1.09], ["Bi", -1.78, -3.24, -3.07]]}}}, "notes": {"on all the methods": ["Charges from +1 to −1 were calculated, in a supercell of 50 atoms whose images lie 11.5 Å apart. There, at one mean-value k-point, away from Γ, VASP relaxed 107 defect structures with PBEsol, and then, with r²SCAN+rVV10, the best at each charge that the defect held. A relaxation stops, often at its first step in the second functional, once it is predicted to gain under 4 meV more in the first or 8 meV in the second (16 after its first step), and that gain is counted. One that runs out of steps may have up to 50 meV left. The size correction (after Kumagai and Oba) uses a static permittivity of 27 to 160 by axis. Across a direct gap of only 0.47 eV that permittivity may be too large, and so the correction too small. It may also be unconverged. Of the structures in PBEsol, 72 began from random places, at charges of +1, 0 and −1, and 13 of these came to no usable end. An earlier best structure at each such charge was also relaxed further in PBEsol, towards a tolerance of 0.2 meV. Where PBEsol left other forms near the best there, the lowest few were relaxed in r²SCAN+rVV10 too. Last, three in PBEsol began from the best structure of a nearby charge. That stage, with its finds carried to nearby charges, lowered the first supercell's own state by 0.06 eV at 0. Since the first supercell's size can decide between close structures, six more of them, at charges of +1 and −1, were relaxed in r²SCAN+rVV10 in a larger one too. No clearly lower state came of that.", "The level (+1/−1) lies so near the conduction-band bottom that the charge −1 may not be stable.", "Only its likeliest places and some random ones were calculated, so a lower one may have been missed.", "Only the nearest neighbours are listed, so longer bonds may be left out.", "Every value leaves out spin–orbit coupling, which in r²SCAN+rVV10 narrows the host's gap by 0.35 eV (78%).", "The host was relaxed with its symmetry kept. On a coarser k-mesh that both codes took, VASP's gap with the supercell's PAW files differs from our DFT code's in HSE06 by −0.069 eV (−11.4%), and in DD-RSH-CAM by −0.055 eV (−11.9%). The conduction-band bottom is set by our DFT code's gap, so depths below it from VASP's cells would change by as much against VASP's own.", "DD-RSH-CAM's share of exact exchange comes from the electronic permittivity in r²SCAN, and wasn't made self-consistent. Fitted to the screening in the random-phase approximation on r²SCAN's bands, its inverse range is 1.17 Å⁻¹.", "Spin–orbit coupling closes the host's gap in r²SCAN, or nearly does, and may invert its bands, so that gap's change may understate how far the edges move.", "The search can still miss a lower structure. In 91 settled defects of a random sample, twelve further random starting structures at each charge that they held lowered the least energy at some Fermi level by over 0.1 eV in 11, in r²SCAN's first supercell. The median of those falls was 0.4 eV (17% of the gap), and the largest 1.9 eV. Counting unstable charges too, 27 of 424 states fell by over 0.1 eV. This record's search had one more round than was tested there, and how often that still misses a structure wasn't measured.", "At a charge of 0, the search's last stage replaced its earlier state, for a gain of under 0.5 eV. That earlier state could still be the lower in a larger supercell or a hybrid.", "To scale any error here, 0.1 eV is 17% of this crystal's gap in HSE06. The tests and other runs of ours that the methods' notes cite mostly used earlier builds of the programs."], "on r²SCAN+rVV10": ["Aligned by the mean electrostatic potential, HSE06's valence-band top lies 0.16 eV below r²SCAN+rVV10's, and its conduction-band bottom 0.01 eV above r²SCAN+rVV10's, whose gap is 0.44 eV with the supercell's settings. Unless it is said below, a deep level stays put while those edges move, so its depth changes by that edge's shift.", "With r²SCAN+rVV10, VASP also relaxed the states that are stable or nearly so in a larger supercell, of 100 atoms whose images lie 15.1 Å apart, and corrected them likewise. That changed their energies by +0.03 eV at +1, +0.10 eV at 0 and +0.16 eV at −1. In that cell they and the perfect crystal were last relaxed with four k-points in place of one, which by itself changed their energies by up to 0.04 eV, except that a state with a trapped or a widely spread carrier kept one, and takes that change from a state without it. The results include those changes, while the structures are the first cell's. Any other charge takes the change of the nearest one that was repeated. Counting from the valence-band top, the first cell alone gave (+1/−1) at 0.46 eV.", "The level (+1/−1) takes more than one electron at once, but there the charge 0 lies 0.08 eV higher by a hydrogen-like estimate, so near that a negative U isn't shown.", "At a charge of +1, it has 2 Te at 1.92 to 1.99 Å. At a charge of −1, it has 1 Sb at 1.78 Å and 1 Te at 2.10 Å.", "H₂ is taken as no richer than at 1000 K and 1 bar, and all else is at 0 K.", "The chemical potentials rest on energies at 0 K in r²SCAN+rVV10, by our DFT code, of the elements, the host and any competing phases, each relaxed within its symmetry and searched for lower magnetic states in small cells. Those phases were picked from lists of known and predicted crystals by earlier calculations and learned potentials' estimates, so one may have been missed. Unmeasured cells that seem to be only the host with a little of the guest weren't counted."], "on HSE06": ["Our DFT code then relaxed the perfect cell and three of the defect's structures in HSE06, on the same lattice but without dispersion forces. The perfect cell's atoms moved by up to 0.05 Å, which gained 0.05 eV, and the defect's structures were given the same moves beforehand. The valence-band top and the gap of 0.63 eV are HSE06's by our DFT code for the crystal's own cell, whose atoms were relaxed likewise, but on a k-mesh and with its symmetry kept. That widened the gap by 0.03 eV.", "At each structure's end our DFT code searched for a lower electronic state, with the net spin free. The atoms were held in that search, so it can miss a state that is lower only once they have moved. For the states that count it found none more than 0.03 eV lower.", "With r²SCAN+rVV10, VASP also relaxed the states that are stable or nearly so in a larger supercell, of 100 atoms whose images lie 15.1 Å apart, and corrected them likewise. That changed their energies by +0.03 eV at +1, +0.10 eV at 0 and +0.16 eV at −1. In that cell they and the perfect crystal were last relaxed with four k-points in place of one, which by itself changed their energies by up to 0.04 eV, except that a state with a trapped or a widely spread carrier kept one, and takes that change from a state without it. HSE06 wasn't run in that cell, and its energies at those charges are given the same changes. Any other charge takes the change of the nearest one that was repeated.", "As the Fermi level rises through the gap, the defect's charge goes from +1 to −1. (+1/−1) lies 0.52 eV above the valence-band top and 0.11 eV below the conduction-band bottom. It takes more than one electron at once (negative U), and there the charge 0 lies 0.11 eV higher by a hydrogen-like estimate.", "Counting from the valence-band top, the study from r²SCAN+rVV10's energies, in HSE06's gap of 0.60 eV on r²SCAN's structure, has (+1/−1) at 0.52 eV.", "At a charge of +1, it has 2 Te at 1.83 to 2.06 Å. At a charge of −1, it has 1 Sb at 1.73 Å.", "The defect's own relaxation in HSE06 gained 0.04 eV at +1, 0.04 eV at 0 and 0.04 eV at −1.", "From H₂ gas at 1000 K and 1 bar, whatever else that would form, H⁺ costs 1.30 eV with the Fermi level at the valence-band top."], "on DD-RSH-CAM": ["Our DFT code then relaxed the perfect cell and three of the defect's structures in DD-RSH-CAM, on the same lattice but without dispersion forces. The perfect cell's atoms moved by up to 0.02 Å, which gained 0.00 eV, and the defect's structures were given the same moves beforehand. The valence-band top and the gap of 0.47 eV are DD-RSH-CAM's by our DFT code for the crystal's own cell, whose atoms were relaxed likewise, but on a k-mesh and with its symmetry kept. That widened the gap by 0.01 eV. DD-RSH-CAM's share of exact exchange falls from 100% at short range to 3% at long range, which is the inverse of the crystal's electronic permittivity, and is half way between at 0.4 Å.", "At each structure's end our DFT code searched for a lower electronic state, with the net spin free. The atoms were held in that search, so it can miss a state that is lower only once they have moved. For the states that count it found none more than 0.03 eV lower.", "With r²SCAN+rVV10, VASP also relaxed the states that are stable or nearly so in a larger supercell, of 100 atoms whose images lie 15.1 Å apart, and corrected them likewise. That changed their energies by +0.03 eV at +1, +0.10 eV at 0 and +0.16 eV at −1. In that cell they and the perfect crystal were last relaxed with four k-points in place of one, which by itself changed their energies by up to 0.04 eV, except that a state with a trapped or a widely spread carrier kept one, and takes that change from a state without it. DD-RSH-CAM wasn't run in that cell, and its energies at those charges are given the same changes. Any other charge takes the change of the nearest one that was repeated.", "As the Fermi level rises through the gap, the defect's charge goes from +1 to −1. (+1/−1) lies 0.42 eV above the valence-band top and 0.05 eV below the conduction-band bottom. It takes more than one electron at once, but there the charge 0 lies 0.05 eV higher by a hydrogen-like estimate, so near that a negative U isn't shown.", "Counting from the valence-band top, the study from r²SCAN+rVV10's energies, in HSE06's gap of 0.6 eV, has (+1/−1) at 0.52 eV. That puts (+1/−1) 0.08 eV below HSE06's conduction-band bottom.", "At a charge of +1, it has 2 Te at 1.89 to 2.01 Å. At a charge of −1, it has 1 Sb at 1.74 Å.", "The defect's own relaxation in DD-RSH-CAM gained 0.02 eV at +1, 0.02 eV at 0 and 0.02 eV at −1.", "From H₂ gas at 1000 K and 1 bar, whatever else that would form, H⁺ costs 1.43 eV with the Fermi level at the valence-band top."]}, "run_times": ["HSE06 single point, with a search for lower states, in our DFT code (50 atoms): 1,222 s on 8 vCPUs (Intel Xeon).", "HSE06 relaxation, with a search for lower states, in our DFT code, 4 runs (50 to 51 atoms): 738 to 2,187 s each on 8 vCPUs (AMD EPYC, Intel Xeon).", "HSE06 band edges of the host in our DFT code, 2 runs (10 atoms): 19 to 22 s each on 16 vCPUs (AMD EPYC).", "HSE06 relaxation of the host's own cell in our DFT code (10 atoms): 47 s on 8 vCPUs (AMD EPYC).", "DD-RSH-CAM single point, with a search for lower states, in our DFT code (50 atoms): 636 s on 8 vCPUs (AMD EPYC).", "DD-RSH-CAM relaxation, with a search for lower states, in our DFT code, 4 runs (50 to 51 atoms): 1,122 to 3,154 s each on 8 vCPUs (Intel Xeon).", "DD-RSH-CAM band edges of the host in our DFT code, 2 runs (10 atoms): 22 to 25 s each on 16 vCPUs (AMD EPYC).", "DD-RSH-CAM relaxation of the host's own cell in our DFT code (10 atoms): 58 s on 8 vCPUs (AMD EPYC).", "HSE06 single point of a reference in our DFT code (2 atoms): 5 s on 8 vCPUs (AMD EPYC).", "DD-RSH-CAM single point of a reference in our DFT code (2 atoms): 16 s on 8 vCPUs (Intel Xeon).", "r²SCAN+rVV10 single point, with a search for lower states, in our DFT code, 3 runs (50 to 51 atoms): 81 to 186 s each on 8 vCPUs (AMD EPYC, Intel Xeon).", "r²SCAN+rVV10 single point of a reference in our DFT code (2 atoms): 4 s on 8 vCPUs (AMD EPYC)."]}